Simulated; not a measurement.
{"formula": "Sr4Sn4O11", "space_group": "P1", "property": "dielectric response", "method": {"name": "r²SCAN perturbation theory, at 0 K", "program": "dft", "known_error": "In our tests against measurements, in r²SCAN, electronic permittivities of main-group and closed-shell compounds were typically 4% too high (65 crystals), and static ones from 20 to 40 were 16% off (20, mostly measured at room temperature)."}, "notes": ["In our tests on crystals that have gaps under 1.5 eV and no Pb or Bi, the electronic permittivity was up to 40% off.", "The indices and the reflectance, at normal incidence, hold well below the gap and above the vibrations, and the polarisability is by Clausius and Mossotti's relation. A single permittivity is a mean over directions, and the single index and the reflectance follow from the mean electronic permittivity. The principal indices are listed lowest first, and the birefringence is their spread.", "Tensors have x along a and y in the plane of a and b, and a Born tensor is that of the atom at its site's listed position, with a row for each direction of the field. An element's sites are numbered in the structure's order.", "The listed frequencies are harmonic, at Γ and transverse, with each degenerate set given once. Stability away from Γ wasn't calculated.", "The static permittivity is for a cell that keeps its shape, so it leaves out any part from a piezoelectric strain.", "The values leave out spin–orbit coupling.", "The remaining notes are on the crystal's structure and ground state.", "The gap of an oxide of Zn, Cd, In or tetravalent Sn in r²SCAN is often half the real one."], "caution": "Some of these results are doubtful; see the notes after them.", "values": {"static_permittivity": 23.2, "electronic_permittivity": 5.06, "ionic_permittivity": 18.2, "refractive_index": 2.25, "principal_refractive_indices": [2.132, 2.301, 2.311], "birefringence": 0.179, "reflectance_below_the_gap": 0.148, "electronic_polarisability_Å3_per_formula_unit": 36.9, "static_permittivity_tensor": [[21.7, -3.7, -1.9], [-3.7, 26.6, 1.3], [-1.9, 1.3, 21.4]], "electronic_permittivity_tensor": [[5.31, -0.02, 0.04], [-0.02, 5.33, 0.03], [0.04, 0.03, 4.55]], "born_charges_e": [{"site": "Sr1", "mean": 2.5, "tensor": [[2.56, -0.04, -0.1], [-0.12, 2.44, 0.03], [-0.03, -0.04, 2.49]]}, {"site": "Sr2", "mean": 2.55, "tensor": [[2.77, -0.05, 0.05], [-0.23, 2.37, -0.12], [-0.01, 0.01, 2.52]]}, {"site": "Sr3", "mean": 2.51, "tensor": [[2.42, 0, 0.11], [0.13, 2.66, -0.03], [0.09, 0.1, 2.44]]}, {"site": "Sr4", "mean": 2.51, "tensor": [[2.51, 0.16, -0.02], [0.28, 2.6, 0.18], [0.09, 0.03, 2.43]]}, {"site": "Sn1", "mean": 4.31, "tensor": [[4.22, 0.19, 0.35], [-0.14, 4.16, -0.01], [-0.32, -0.03, 4.53]]}, {"site": "Sn2", "mean": 4.47, "tensor": [[4.7, -0.24, -0.41], [-0.8, 4.55, 0.07], [0.31, 0.03, 4.16]]}, {"site": "Sn3", "mean": 3.46, "tensor": [[3.48, 0.29, 0.18], [0.83, 3.06, 0.09], [-0.44, 0.34, 3.84]]}, {"site": "Sn4", "mean": 4.38, "tensor": [[4.37, -0.06, -0.36], [0.27, 4.32, 0.1], [0.34, -0.11, 4.44]]}, {"site": "O1", "mean": -2.37, "tensor": [[-2.06, 0.07, 0.29], [0.15, -1.88, -0.26], [0.01, -0.03, -3.18]]}, {"site": "O2", "mean": -2.34, "tensor": [[-2.38, -0.51, -0.07], [-0.76, -2.6, -0.04], [0.05, 0.01, -2.03]]}, {"site": "O3", "mean": -2.55, "tensor": [[-2.25, -0.22, 0.13], [-1.12, -3.67, 0.21], [0.01, -0.02, -1.72]]}, {"site": "O4", "mean": -2.22, "tensor": [[-2.34, 0.45, -0.08], [0.54, -2.37, 0], [0, -0.14, -1.95]]}, {"site": "O5", "mean": -2.37, "tensor": [[-1.82, 0.03, -0.49], [-0.02, -1.74, 0.53], [-0.14, 0.12, -3.55]]}, {"site": "O6", "mean": -2.54, "tensor": [[-2.08, 0.18, 0.68], [0.14, -1.98, -0.68], [0.19, -0.28, -3.57]]}, {"site": "O7", "mean": -2.47, "tensor": [[-2.65, 0.78, 0.03], [0.71, -2.68, -0.16], [-0.06, -0.06, -2.08]]}, {"site": "O8", "mean": -2.37, "tensor": [[-2.62, 0.91, -0.01], [0.79, -2.75, 0.09], [-0.02, 0.08, -1.75]]}, {"site": "O9", "mean": -2.67, "tensor": [[-4.13, -1.31, 0.07], [-0.24, -2.15, 0.05], [-0.07, 0.05, -1.72]]}, {"site": "O10", "mean": -2.32, "tensor": [[-2.61, -0.74, -0.03], [-0.56, -2.4, -0.1], [-0.02, -0.05, -1.96]]}, {"site": "O11", "mean": -2.46, "tensor": [[-2.09, 0.1, -0.33], [0.13, -1.94, 0.05], [0.02, 0, -3.35]]}], "infrared_active_frequencies_cm-1": [70, 77, 85, 94, 106, 108, 110, 115, 122, 126, 133, 139, 142, 144, 146, 152, 165, 170, 183, 190, 196, 202, 218, 224, 232, 241, 243, 253, 259, 265, 277, 281, 304, 311, 320, 330, 339, 343, 357, 369, 386, 421, 432, 479, 507, 511, 569, 578, 590, 594, 639, 657, 670, 736], "permittivity_that_each_adds": [2.06, 1.37, 0.09, 0.22, 0.17, 0.22, 0.58, 0.67, 0.49, 0.09, 0.64, 0.74, 0.43, 0.32, 0.57, 0.47, 0.23, 0.12, 0.46, 0.86, 0.7, 0.12, 0.2, 0.74, 0.69, 0.12, 0.31, 0.18, 0.01, 0.81, 0.28, 0.04, 0.66, 0.74, 0.11, 0.05, 0.15, 0.31, 0.06, 0.03, 0.03, 0.02, 0.06, 0.0, 0.01, 0.0, 0.04, 0.32, 0.0, 0.35, 0.09, 0.03, 0.12, 0.0], "other_optical_frequencies_cm-1": [], "highest_polar_longitudinal_frequency_cm-1": 738}, "structure": {"cell": {"a": 5.747, "b": 5.7, "c": 8.214, "alpha": 89.32, "beta": 90.28, "gamma": 88.17}, "sites": [["Sr", "1a", 0, 0, 0], ["Sr", "1a", 0.005, 0.0402, 0.4917], ["Sr", "1a", 0.5056, 0.5621, 0.4919], ["Sr", "1a", 0.5125, 0.5194, 0.0011], ["Sn", "1a", 0.0113, 0.5227, 0.246], ["Sn", "1a", -0.0056, 0.5351, 0.747], ["Sn", "1a", 0.491, 0.0545, 0.7406], ["Sn", "1a", 0.5094, 0.0286, 0.2449], ["O", "1a", 0.0768, 0.531, -0.0051], ["O", "1a", 0.2262, 0.8054, 0.2761], ["O", "1a", 0.2371, 0.7741, 0.7084], ["O", "1a", 0.2952, 0.3114, 0.2906], ["O", "1a", 0.4427, 0.0465, 0.0028], ["O", "1a", 0.5812, -0.0035, 0.4863], ["O", "1a", 0.7291, 0.7407, 0.2074], ["O", "1a", 0.7179, 0.758, 0.7822], ["O", "1a", 0.8205, 0.2385, 0.7722], ["O", "1a", 0.7966, 0.2431, 0.2139], ["O", "1a", 0.9478, 0.5096, 0.4964]], "relaxed_in": "r²SCAN", "starting_structure": "a calculated one from the Open Quantum Materials Database"}, "ground_state": {"method": "r²SCAN", "program": "dft", "energy_above_hull_meV_per_atom": 76, "magnetic_order": "none"}, "notes_on_the_results": {"notes": ["The k-mesh may be coarse for the vibrations. It wasn't refined further, since a small error in their forces would change the static permittivity by under 4%.", "Of the 18.2 that the ions add to the mean permittivity, 2.06 comes from the vibration at 70 cm⁻¹ (kinetic energy 43% Sr, 39% O and 18% Sn). The polar vibrations' mean frequency, weighted by what each adds and taken over inverse squares, is 124 cm⁻¹.", "The lowest optical vibration's kinetic energy is 43% Sr, 39% O and 18% Sn, and the highest one's 100% O."]}, "run_times": {"this_property": ["r²SCAN DFPT Γ-point phonons, permittivity and Born charges with their ground state (19 atoms, 60 k-points, 210-point k-mesh for the density and further k-points of its own for the field's response): 7.8 min on 16 vCPUs (Intel Xeon)."]}}